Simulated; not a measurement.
{"formula": "LaNi2RhGa4", "space_group": "R-3m", "property": "orbital make-up of the electronic states", "method": {"name": "r²SCAN, with Löwdin's projections of the states", "program": "our DFT code", "known_error": "In our tests on 61 crystals, our DFT code and VASP agreed within 0.05 eV on a centre and 1 point on a share nine times in ten, but another choice of orbitals often changes a share by 10 to 60% of itself, and typically moves a centre by 0.1 eV, or by 0.3 for an early metal's d and 0.7 for a metal's p."}, "notes": ["Our DFT code projects the states on free atoms' orbitals, made orthogonal by Löwdin's method, and our own script averages over energy, so counts and shares are approximate.", "A shell's centre is the mean energy of the middle 80% of its filled states, over all its element's atoms, and its marks are the means around their 10% and 90% points. Its count includes its share of the bonds, so a formally empty shell has one too.", "Energies are from the Fermi level, and states are counted down to −12 eV, or −17 for La 5d, Ga 4s and Ga 4p. A shell may have gaps between its marks, so its centre is a mean and needn't be a level. Weight in a distant band can pull a mark far out, and the centre too.", "Densities of states are of both spins, and are converged to about 5%, except beside narrow peaks and in dips. Those at the Fermi level are averaged over about 0.1 eV, so beside a steep edge they take in its tail.", "The rest of the states lies in shells that aren't named, such as most elements' outer s, or in no orbital, as between the atoms. Most metals' empty p shells aren't projected on, so their neighbours' counts and shares take in part of that weight.", "The d shell of La is wide enough to take in part of the neighbours' states, so its weight in the filled states and at the Fermi level can be too high.", "The f shell of La is empty in the free atom, so its count is mixed in from other states, and its weight in the filled states and at the Fermi level depends much on the projection."], "structure": {"cell": {"a": 4.099, "c": 27.408}, "sites": [["La", "3a", 0, 0, 0], ["Ni", "6c", 0, 0, 0.2262], ["Rh", "3b", 0, 0, 0.5], ["Ga", "6c", 0, 0, 0.1306], ["Ga", "6c", 0, 0, 0.4067]], "relaxed_in": "r²SCAN", "starting_structure": "a calculated one from the Alexandria database"}, "values": {"filled_shells": {"La 5d": {"electrons_per_atom": 2.1, "centre_eV": -2.0, "lower_mark_eV": -6.1, "upper_mark_eV": -0.3}, "La 4f": {"electrons_per_atom": 0.2, "centre_eV": -1.16, "lower_mark_eV": -3.9, "upper_mark_eV": -0.1}, "Ni 3d": {"electrons_per_atom": 8.9, "centre_eV": -1.97, "lower_mark_eV": -3.4, "upper_mark_eV": -1.0}, "Rh 4d": {"electrons_per_atom": 8.4, "centre_eV": -3.08, "lower_mark_eV": -5.8, "upper_mark_eV": -1.2}, "Ga 4s": {"electrons_per_atom": 1.1, "centre_eV": -6.91, "lower_mark_eV": -9.7, "upper_mark_eV": -2.6}, "Ga 4p": {"electrons_per_atom": 2.2, "centre_eV": -3.58, "lower_mark_eV": -8.1, "upper_mark_eV": -0.8}}, "states_at_the_fermi_level_per_eV_per_atom": 0.41, "mean_states_per_eV_per_atom_in_ranges_from_the_fermi_level": {"−1.5 to 0 eV": 0.69, "−0.3 to 0 eV": 0.51, "0 to 0.3 eV": 0.35, "0 to 1.5 eV": 0.42}, "shares_at_the_fermi_level_percent": {"Ga 4p": 28, "Ni 3d": 27, "La 5d": 18, "Rh 4d": 12, "Ga 4s": 6, "La 4f": 4, "the rest": 6}, "states_at_the_fermi_level_per_eV_per_atom_of_its_element": {"La 5d": 0.58, "La 4f": 0.13, "Ni 3d": 0.44, "Rh 4d": 0.39, "Ga 4s": 0.046, "Ga 4p": 0.23}}, "ground_state": {"method": "r²SCAN", "program": "our DFT code", "energy_above_hull_meV_per_atom": 75, "magnetic_order": "none"}, "notes_on_the_results": {"notes": ["Within 1.5 eV of the Fermi level the density of states, per eV and atom and averaged over about 0.1 eV, is highest (1.81) at the lower end of that range. Within 1.5 eV of the Fermi level it is lowest (0.29) at +1.40 eV."]}, "run_times": {"this_property": ["Our DFT code, r²SCAN single point with density of states (8 atoms, 10×10×10 k-mesh, 19×19×19 k-mesh for the density of states): 47 s on 16 vCPUs (AMD EPYC)."]}}